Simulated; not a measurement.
{"formula": "Cs3Na2NpS6", "space_group": "C2/m", "property": "spin–orbit splittings at the band edges", "method": {"name": "r²SCAN with spin–orbit coupling", "program": "dft", "known_error": "In our tests on 11 semiconductors with no atom heavier than tellurium, r²SCAN's split-off energies were typically 5% under the measured ones (in Carrier and Wei, arXiv:cond-mat/0403409), while its gaps are usually too narrow, and its spin splittings have had only one test against measurement (Sakano et al., arXiv:1205.3005)."}, "notes": ["The bands, and so the gap, were made self-consistent with spin–orbit coupling, with no atom moved.", "The crystal has an inversion, which with time reversal keeps every level twofold, so no band's spins are split.", "Coordinates of k are in the reciprocal axes of the conventional cell.", "The remaining notes are on the crystal's structure and ground state.", "With spin–orbit coupling a gap in r²SCAN+rVV10 is usually too narrow, so it needn't be nearer the real one than the gap without."], "caution": "The crystal's structure or ground state is in some doubt; see the notes after the results.", "structure": {"cell": {"a": 7.181, "b": 12.377, "c": 8.102, "beta": 106.22}, "sites": [["Cs", "2a", 0, 0, 0], ["Cs", "4g", 0, 0.3168, 0], ["Na", "4h", 0, 0.1642, 0.5], ["Np", "2d", 0, 0.5, 0.5], ["S", "4i", 0.2792, 0, 0.6931], ["S", "8j", 0.2053, 0.3556, 0.6786]], "relaxed_in": "r²SCAN+rVV10", "starting_structure": "a calculated one from the Alexandria database"}, "values": {"r²SCAN_gap_without_the_coupling_eV": 0.51, "r²SCAN_gap_with_the_coupling_eV": 0.36, "valence_top_at": "zone-boundary point k = (0, 1, 0.5)", "conduction_bottom_at": "zone-boundary point k = (0.5, 0.5, 0)", "valence_spin_splitting_meV": 0, "valence_spin_splitting_coefficient_α_eV_Å": 0, "conduction_spin_splitting_meV": 0, "conduction_spin_splitting_coefficient_α_eV_Å": 0}, "ground_state": {"method": "r²SCAN+rVV10", "program": "dft", "energy_above_hull_meV_per_atom": 160, "magnetic_order": "none"}, "notes_on_the_results": {"notes": ["Without the coupling, the valence edge at the zone-boundary point k = (0, 1, 0.5) has three levels within 298 meV. With it, the second pair of levels there lies 142 meV lower than the first, and the third 302 meV lower. The closest fit to one threefold level has a split-off energy of 43 meV. That doesn't count as a value, since unrelated levels can fit so small an energy by chance.", "Without the coupling, the conduction edge isn't a threefold level that lies clear of the other bands, so it gets no split-off energy.", "The remaining notes are on the crystal's structure and ground state.", "At its size, the gap in r²SCAN+rVV10 is typically 20 to 40% too narrow, by our tests, and can be under half the real one."]}, "run_times": {"this_property": ["r²SCAN single point, 2 runs (12 atoms): 22 s (24 k-points) and 62 s (108 k-points) on 4 vCPUs (Intel Xeon).", "r²SCAN single point with band energies, 2 runs (12 atoms, 81 k-points): 13 s (bands at 59 k-points) and 25 s (bands at 136 k-points) on 16 vCPUs (Intel Xeon).", "r²SCAN+SOC single point with band energies (12 atoms, 48 k-points, with a search for the band edges over many further k-points): 10 min on 16 vCPUs (Intel Xeon).", "Together these used 2.9 vCPU-hours."]}}